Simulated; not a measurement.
{"formula": "C13H17ClN2O", "space_group": "P-1", "property": "relaxed structure and formation energy", "method": {"name": "r²SCAN+rVV10", "program": "dft", "known_error": "On molecular and organic crystals with hydrogen in our tests, none with a Hubbard U, it put 14 formation energies 0.1 eV per atom below their measured enthalpies, and made volumes 5% too small, on average. Its competing phases and elements may have used any of our builds. Put on one zero, their energies agreed within 0.13 meV per atom in nine of ten, but about one magnetic run in fifty ended in another state."}, "notes": ["The hull is built from a list of measured and predicted phases of these elements, in the same method. Most of those were relaxed by a learned potential and then loosely by DFT, which in a few left the potential's cell as it was.", "The formation energy leaves out zero-point energy, which matters with so much hydrogen, and in our tests those of compounds rich in N–H bonds lay 0.06 to 0.19 eV per atom below their measured enthalpies.", "The cohesive energy is relative to free atoms, and not to free molecules.", "An organic compound can lie far above the hull and still keep, since its bonds change only over high barriers.", "The groups are judged by their atoms' distances, and leave out bonds to metals.", "A label such as C1 counts that element's sites, in the structure's order.", "The formation energy is relative to graphite, H₂ molecules, O₂ molecules, N₂ molecules and Cl₂ molecules.", "Our list of phases has no other structure of this formula, so none was compared.", "In a crystal of molecules, the gap in r²SCAN+rVV10 was typically 35 to 45% narrower than by G₀W₀ in our tests."], "structure": {"cell": {"a": 6.851, "b": 8.276, "c": 11.327, "alpha": 70.84, "beta": 85.59, "gamma": 87.82}, "sites": [["C", "2i", 0.0336, 0.098, 0.2633], ["C", "2i", 0.0902, 0.6872, 0.6657], ["C", "2i", 0.0955, 0.5467, 0.6251], ["C", "2i", 0.1058, 0.921, 0.3394], ["C", "2i", 0.1368, 0.1643, 0.1347], ["C", "2i", 0.1924, 0.8935, 0.7479], ["C", "2i", 0.2535, 0.7459, 0.7037], ["C", "2i", 0.2766, 0.4653, 0.6207], ["C", "2i", 0.2711, 0.1761, 0.9403], ["C", "2i", 0.2724, 0.3553, 0.9538], ["C", "2i", 0.3232, 0.9101, 0.3605], ["C", "2i", 0.4324, 0.6635, 0.6993], ["C", "2i", 0.4433, 0.5226, 0.6571], ["H", "2i", 0.0368, 0.499, 0.399], ["H", "2i", 0.0184, 0.8856, 0.4289], ["H", "2i", 0.0706, 0.8305, 0.2921], ["H", "2i", 0.1704, 0.9398, 0.0865], ["H", "2i", 0.1713, 0.4211, 0.1197], ["H", "2i", 0.2292, 0.8711, 0.8444], ["H", "2i", 0.1796, 0.4455, 0.8884], ["H", "2i", 0.184, 0.1749, 0.864], ["H", "2i", 0.2576, 1.0142, 0.6883], ["H", "2i", 0.2872, 0.3547, 0.5889], ["H", "2i", 0.3624, 1.0022, 0.4049], ["H", "2i", 0.3614, 0.7825, 0.4217], ["H", "2i", 0.4117, 0.9345, 0.272], ["H", "2i", 0.4193, 0.1285, 0.9265], ["H", "2i", 0.4201, 0.4051, 0.943], ["H", "2i", 0.4185, 0.5453, 0.3431], ["H", "2i", 0.438, 0.2958, 0.2698], ["O", "2i", 0.0762, 0.219, 0.3263], ["N", "2i", 0.1776, 0.0715, 0.061], ["N", "2i", 0.1883, 0.3242, 0.082], ["Cl", "2i", 0.211, 0.6862, 0.1053]], "relaxed_in": "r²SCAN+rVV10", "before_relaxation": {"source": "a measured one from the Crystallography Open Database", "space_group": "P-1", "cell": {"a": 7.086, "b": 8.329, "c": 11.655, "alpha": 71.22, "beta": 85.53, "gamma": 86.14}, "sites": [["C", "2i", 0.0484, 0.1045, 0.2613], ["C", "2i", 0.0847, 0.6818, 0.6695], ["C", "2i", 0.0969, 0.5437, 0.6277], ["C", "2i", 0.123, 0.9308, 0.3374], ["C", "2i", 0.1506, 0.167, 0.1376], ["C", "2i", 0.1685, 0.8852, 0.7528], ["C", "2i", 0.2358, 0.7403, 0.7083], ["C", "2i", 0.275, 0.4666, 0.6227], ["C", "2i", 0.279, 0.1758, 0.9499], ["C", "2i", 0.2791, 0.352, 0.9628], ["C", "2i", 0.3305, 0.9193, 0.3612], ["C", "2i", 0.4124, 0.6599, 0.7031], ["C", "2i", 0.4291, 0.5241, 0.66], ["H", "2i", 0.009, 0.4953, 0.3958], ["H", "2i", 0.0503, 0.898, 0.4147], ["H", "2i", 0.1011, 0.8494, 0.2967], ["H", "2i", 0.1742, 0.9672, 0.0873], ["H", "2i", 0.1799, 0.4019, 0.1209], ["H", "2i", 0.1965, 0.8623, 0.8369], ["H", "2i", 0.2023, 0.4334, 0.9034], ["H", "2i", 0.2039, 0.1763, 0.8837], ["H", "2i", 0.2261, 0.9897, 0.7037], ["H", "2i", 0.2908, 0.3746, 0.5936], ["H", "2i", 0.3537, 0.9968, 0.4037], ["H", "2i", 0.3653, 0.8057, 0.4097], ["H", "2i", 0.4046, 0.9481, 0.2854], ["H", "2i", 0.4069, 0.1335, 0.9361], ["H", "2i", 0.4067, 0.3916, 0.9539], ["H", "2i", 0.4527, 0.5302, 0.344], ["H", "2i", 0.4823, 0.3027, 0.2717], ["O", "2i", 0.0827, 0.2279, 0.3215], ["N", "2i", 0.1934, 0.0738, 0.0674], ["N", "2i", 0.1963, 0.3244, 0.0865], ["Cl", "2i", 0.2033, 0.6899, 0.1051]]}}, "values": {"formation_energy_eV_per_atom": -0.181, "energy_above_hull_meV_per_atom": 158, "cohesive_energy_eV_per_atom": 4.7, "band_gap_eV": 3.99, "gap_is_direct": true, "least_direct_gap_eV": 3.99, "density_g_per_cm3": 1.39, "volume_Å3_per_atom": 8.89, "magnetic_order": "none", "covalent_groups_of_non_metals_per_formula_unit": {"C13H17N2O": 1}, "dimensions_of_bonding": 0, "is_polar": false, "nearest_neighbours_Å": {"H–N": 1.02, "C–H": 1.08, "C–N": 1.31, "C–O": 1.37, "C–C": 1.38, "H–Cl": 2.05}, "neighbours": {"C1": "1 O at 1.46 Å and 3 C (1 at 1.51, 1 at 1.52 and 1 at 1.56 Å)", "C2": "1 O at 1.37 Å and 2 C at 1.38 and 1.39 Å", "C3, C8, C12 and C13": "1 H at 1.08 to 1.09 Å and 2 C at 1.38 to 1.40 Å (C–C–C 117 to 121°)", "C4 and C6": "2 H at 1.09 to 1.10 Å (107 to 108° apart) and 2 C at 1.50 to 1.56 Å (C–C–C 102 to 114°)", "C5": "2 N at 1.31 and 1.32 Å (113° apart) and 1 C at 1.51 Å", "C7": "3 C (2 at 1.39 and 1 at 1.50 Å)", "C9 and C10": "2 H at 1.09 Å (110° apart), 1 N at 1.46 to 1.47 Å and 1 C at 1.54 Å (N–C–C 103°)", "C11": "3 H at 1.09 Å and 1 C at 1.52 Å", "H1, H2, H3, H6, H7, H8, H9, H10, H11, H12, H13, H14, H15, H16 and H17": "1 C at 1.08 to 1.10 Å", "H4 and H5": "1 N at 1.02 to 1.03 Å, facing 1 Cl at 2.05 to 2.17 Å (N–H···Cl 150 to 166°)", "O": "2 C at 1.37 and 1.46 Å (108° apart)", "N1 and N2": "1 H at 1.02 to 1.03 Å and 2 C at 1.31 to 1.47 Å (C–N–C 111°)", "Cl": "1 H at 2.05 Å"}, "lowest_mixture_of_other_formulas": [{"formula": "C", "share_of_atoms": 0.324}, {"formula": "CH4", "space_group": "I-43m", "share_of_atoms": 0.294, "formation_energy_eV_per_atom": -0.258, "structure_is_from": "the Materials Project"}, {"formula": "NH3·H2O", "space_group": "Pbca", "share_of_atoms": 0.206, "formation_energy_eV_per_atom": -0.675}, {"formula": "NH4Cl", "space_group": "P-43m", "share_of_atoms": 0.176, "formation_energy_eV_per_atom": -0.706, "structure_is_from": "the Materials Project"}], "energy_above_that_mixture_meV_per_atom": 158}, "measured": ["Measured at an unlisted temperature: a = 7.086 Å, b = 8.329 Å, c = 11.655 Å, α = 71.22°, β = 85.53° and γ = 86.14° (Belin et al., Acta Crystallographica C, 1998; COD 2007119). The relaxed volume is 6.8% smaller. In the measured cell, the relaxed fractional coordinates put every atom but H within 0.19 Å of its measured place, and every H within 0.33 Å. A measured place of H is often rough, above all where it was found with X-rays, which hardly see H and put it too near the atom that it is bonded to."], "notes_on_the_results": {"notes": ["DFT reaches this structure both by itself and after a learned potential has taken the relaxation's first steps. No distortion of lower symmetry was looked for, except any that an order of spins or orbitals brings, so the crystal may be unstable against one.", "Its volume ends 7% smaller than in the measured structure from which it began. The calculation leaves out thermal and zero-point expansion.", "The strongest bonds, judged by their lengths, form separate C₁₃H₁₇ON₂ groups and single Cl atoms, and the shortest contact between those is H–Cl at 2.05 Å. Between atoms other than H it is N–Cl at 3.06 Å.", "No moments survive from a start with parallel spins.", "The band gap is direct, at the zone-boundary point k = (0.5, 0, 0.5). The valence bands are as high at a point near k = (0.19, −0.17, 0.1), to within 0.01 eV. Here k is in the reciprocal axes of the conventional cell."]}, "run_times": {"relaxation_and_ground_state": ["The learned potential PET-MAD, first guess at the structure, which DFT may not use (68 atoms): 26 s on 4 vCPUs (Intel Xeon).", "r²SCAN+rVV10 single point, 2 runs (68 atoms, 18 k-points, spin-polarised): 12 s each on 16 vCPUs (AMD EPYC).", "r²SCAN+rVV10 relaxation, 4 runs (68 atoms): from 13 s (18 k-points, 6 steps) to 29 s (18 k-points, 13 steps) on 16 vCPUs (AMD EPYC), summing to 76 s.", "r²SCAN+rVV10 single point with band energies, 3 runs (68 atoms, 18 k-points): from 7 s (bands at 15 k-points) to 25 s (bands at 95 k-points) on 16 vCPUs (AMD EPYC), summing to 50 s.", "Together these used 42 vCPU-minutes."]}}